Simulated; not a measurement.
{"formula": "SiC", "space_group": "F-43m", "property": "point defect", "of": {"defect": "interstitial Co"}, "method": {"name": "r²SCAN supercell at one k-point, searched from several starting structures in PBEsol, corrected for its size, and set against HSE06's band edges, with the energies of the states that are stable or nearly so from a larger supercell of 144 atoms", "program": "VASP 6.6.1, with our DFT code for the band edges and the permittivity, and pydefect 0.10.1 for the correction", "known_error": "Twenty-nine levels of Ti to Cu, nearly all in tetrahedral semiconductors, were 0.2 eV from measured ones on average, but both in gaps of over 3.5 eV were 0.8 too high; formation energies were 0.5 eV off for Schottky and Frenkel pairs, nearly all in halides, and a like calculation of neutral oxygen vacancies was 0.8 eV off; those tests had no larger supercell."}, "notes": ["The remaining notes are on the crystal's structure and ground state.", "The gap in r²SCAN is typically 20 to 30% too narrow, by our tests."], "caution": "Some of these results are doubtful; see the notes after them.", "values": {"host_band_gap_eV": 2.23, "stable_charges": [3, 1, 0, -1], "transition_levels": [{"charges": "+3/+1", "above_valence_band_eV": 0.27, "below_conduction_band_eV": 1.96}, {"charges": "+1/0", "above_valence_band_eV": 1.41, "below_conduction_band_eV": 0.82}, {"charges": "0/-1", "above_valence_band_eV": 1.8, "below_conduction_band_eV": 0.43}], "formation_energy_with_fermi_level_at_valence_band_top_eV": {"+3": 3.06, "+2": 3.51, "+1": 3.6, "0": 5.01, "-1": 6.82}, "formation_energy_with_fermi_level_in_mid_gap_eV": 4.72, "growth_for_these_energies": {"favours_the_defect": "most", "chemical_potentials_from_elements_at_0_K_eV": {"Co": -0.36}, "in_equilibrium_with": ["elemental C", "solid CoSi from the Materials Project"]}, "unpaired_electrons": {"+3": 0, "+1": 2, "0": 1, "-1": 0}, "capture_of_a_carrier": {"charge_before": 0, "captures": "hole", "zero_phonon_line_eV": 1.41, "relaxation_energy_eV": 0.34, "mean_phonon_energy_meV": 79, "huang_rhys_factor": 4.3, "classical_barrier_to_nonradiative_capture_eV": 0.84, "emission_peak_if_radiative_eV": 1.07, "emission_width_at_300_K_eV": 0.41}}, "structure": {"cell": {"a": 4.356}, "sites": [["Si", "4a", 0, 0, 0], ["C", "4c", 0.25, 0.25, 0.25]], "relaxed_in": "r²SCAN", "starting_structure": "a measured one from the Crystallography Open Database"}, "ground_state": {"method": "r²SCAN", "program": "our DFT code", "energy_above_hull_meV_per_atom": 0, "magnetic_order": "none"}, "notes_on_the_results": {"notes": ["Charges from +3 to −1 were calculated, in a supercell of 72 atoms whose images lie 9.7 Å apart. There, at one mean-value k-point, away from Γ, VASP relaxed 25 defect structures with PBEsol, and then, with r²SCAN, the best at each charge that the defect held. A relaxation stops, often at its first step in the second functional, once it is predicted to gain under 4 meV more in the first or 8 meV in the second, and that gain is counted. One that runs out of steps may have up to 50 meV left. The size correction (after Kumagai and Oba) uses a static permittivity of 9.8.", "Aligned by the mean electrostatic potential, HSE06's valence-band top lies 0.50 eV below r²SCAN's, and its conduction-band bottom 0.01 eV above r²SCAN's, whose gap is 1.72 eV with the supercell's settings. Unless it is said below, a deep level stays put while those edges move, so its depth changes by that edge's shift.", "With r²SCAN, VASP also relaxed the states that are stable or nearly so in a larger supercell, of 144 atoms whose images lie 12.7 Å apart, and corrected them likewise. That changed their energies by −0.24 eV at +3, +0.02 eV at +2, +0.01 eV at +1, +0.06 eV at 0 and +0.03 eV at −1. The results include those changes, while the structures, the relaxation that follows a capture and any other state's energy are the first cell's. Counting from the valence-band top, the first cell alone gave (+3/+1) at 0.15 eV; (+1/0) at 1.35 eV; (0/−1) at 1.83 eV. A still larger cell might move (+3/+1) by up to as much again, either way.", "The level (+3/+1) takes more than one electron at once (negative U), and there the charge +2 lies 0.18 eV higher.", "At a charge of +3, it has 4 Si at 2.11 Å and 6 C at 2.14 Å. At a charge of +1, with two unpaired electrons and 75% of the atoms' spin on one Co, it has 4 C at 1.82 to 2.03 Å and 1 Si at 2.21 Å. At a charge of 0, with one unpaired electron and 76% of the atoms' spin on one Co, it has 4 C at 1.93 to 2.02 Å and 6 Si at 2.19 to 2.34 Å. At a charge of −1, it has 4 C at 2.00 Å and 6 Si at 2.23 Å.", "From its element at 0 K, whatever else that would form, it costs 0.36 eV less.", "At a charge of 0 the defect can capture a hole from the valence-band top, which frees 1.41 eV. The atoms then move, by 1.2 amu^½ Å in mass-weighted distance, and give 0.34 eV to phonons, so the emission peaks at 1.07 eV. Of that relaxation, 0.10 eV is the correction for the cell's size, mostly for the ions' polarisation beyond it. The motion and its forces are only those within the cell. By the forces that set off that motion, the phonons' mean energy is 79 meV, and so the Huang–Rhys factor is 4.3. That makes the band 0.39 eV wide at half its height in the cold, and 0.41 eV at 300 K. The two states' parabolas cross 0.84 eV up, which is the classical barrier to capture without light. Any error in HSE06's gap passes into these energies. Stiff modes rule the phonons' mean energy, so the Huang–Rhys factor is a lower bound. This isn't the light of a transition within Co's own d or f shells, which wasn't calculated. In our tests in GaN, this method's emission peaks were 0.15 to 0.9 eV too low.", "Where Co has a partly filled d or f shell, its levels are less sure, since r²SCAN misplaces such a shell. That near the valence-band top, and at so high a charge, (+3/+1) may not lie in the gap at all, given the error of the correction for the cell's size.", "The size correction reaches 2.5 eV in the first supercell, so the energy at a charge of +3 is less sure. The level (+3/+1) lies inside r²SCAN's own valence band, and would leave the gap if it moved with that edge to HSE06's. Only its likeliest places were calculated, so a lower one may have been missed. Only the nearest neighbours are listed, so longer bonds may be left out.", "The functionals r²SCAN and HSE06 agree that this defect can turn positive (a donor level) or negative (an acceptor level), and that it is stable at a charge of +3, +1, 0 and −1. A level counts here however deep it is, and needn't dope the crystal. Of the levels that can be compared, (+3/+1) differs most: r²SCAN and HSE06 put it 12% and 0% of the way up their gaps, and differ by 12% of the gap. These results aren't independent: the hybrid starts from r²SCAN's structures and spins and tries no other charge, and r²SCAN takes HSE06's band edges. The defect wasn't calculated in DD-RSH-CAM.", "Across a series of dopants between the atoms in this crystal, r²SCAN, HSE06 and DD-RSH-CAM agree on the trend of the levels that all three give as values. Among 9 dopants, 35 pairs of those levels have the same charges and lie at least 5% of the gap apart in some functional, and all three put 35 of these pairs in the same order. That leaves out any level that one of them doesn't settle, on which they may agree less. On whether a dopant can turn positive, negative, both or neither anywhere in the gap, they agree for 9 of the 9 whose stable charges all three give."]}, "run_times": {"this_property": ["Our DFT code, r²SCAN single point (2 atoms, 432 k-points): 3 s on 4 vCPUs (AMD EPYC).", "Our DFT code, HSE06 single point with band energies (2 atoms, 432 k-points, bands at 1 k-point): 4 s on 16 vCPUs (AMD EPYC).", "Our DFT code, r²SCAN single point with band energies (2 atoms, 10×10×10 k-mesh, bands at 4 k-points): 3 s on 4 vCPUs (AMD EPYC).", "Our DFT code, r²SCAN DFPT Γ-point phonons, permittivity and Born charges with their ground state (2 atoms, 432 k-points, further k-points of its own for the field's response): 5 s on 4 vCPUs (AMD EPYC).", "pydefect, finite-size charge corrections, 33 runs: 2 to 3 s each on 4 vCPUs (AMD EPYC), summing to 92 s.", "Its runs, timed or not, include those on the perfect crystal, and any on an element, but not those behind its hull of competing phases."]}}